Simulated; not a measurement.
{"subject": "Diffusion of one Sn adatom at a close-packed step of W(110)", "series": ["Adatoms at a close-packed step of W(110), in which the adatom changes", "Sn adatoms at a close-packed step of metals' bcc (110) faces, in which the substrate's metal changes"], "substrate": "The cell has W₈₀ and one adatom, in 10.95 × 11.83 Å at 90°, and is 24.8 Å high. It was cut from the bcc crystal (a = 3.162 Å in r²SCAN+rVV10), with close-packed rows along x, and its lowest 40 atoms are held. The slab is the vicinal (5 4 1) face, whose straight steps have no kinks and lie only four or five rows apart. The clean slab was relaxed in each semilocal method, also from one random shake, which found nothing lower by over 0.02 eV. No other reconstruction was tried, whatever the real face does.", "method": {"r²SCAN+rVV10": "Plane-wave PAW in the DFT code, with a cutoff of 450 eV (the middle of a smooth one), 3 × 3 k-points centred on Γ, Gaussian smearing of 0.15 eV extrapolated to zero, and a dipole correction. Sites and saddles were run without spin, unless a test of each found a lower magnetic state. Each site and saddle is converged to 0.03 eV/Å on DFT's own forces, and each saddle's DFT curvature along its path is negative or nearly zero, unless a doubt says otherwise. Forces had an SCF tolerance of 1e-6 eV an atom, which is looser than the default. Each energy had the default, and the program's search for lower electronic states. In a magnetic slab that search keeps the order of the slab's moments.", "PBEsol": "Converged in the same way at its own lattice constant (-0.2%), with a cutoff of 420 eV. Its points began at r²SCAN+rVV10's, and it had no search of its own for other sites or paths.", "RPBE": "Converged in the same way at its own lattice constant (+1.1%), with a cutoff of 420 eV. Its points began at r²SCAN+rVV10's, and it had no search of its own for other sites or paths.", "search": "The learned potential PET-MAD-S v1.6.0, corrected to this case's 39 r²SCAN+rVV10 points, proposed the structures. From 26 unlike places it found 4 sites and traced 3 paths between sites, and 2 exchanges with one surface atom, of which DFT followed the lowest if it came within about 0.6 eV of the hops. Every energy here is DFT's, but which sites a saddle joins, and the stability of each point in other directions, rest on that corrected potential. An exchange that DFT didn't follow can still end far below the adatom's lowest site.", "left_out": "The energies have no zero-point or thermal part, and no spin–orbit coupling. The cell is neutral, and the surface has no defects but those named."}, "known_errors": ["Against 5 measured barriers along steps, r²SCAN+rVV10's median error is 35% (0.27 eV), and against 10 measured Ehrlich–Schwoebel barriers it is 0.15 eV (120% of their mean size), with 0.68 eV the worst. PBEsol's are 39% and 136%, and RPBE's 30% and 98%. Always guessing the median measured value would err by 18% and 0.05 eV (44%), so both miss our marks. It was noticed afterwards that one measured descent probably counts from a trap at the step's brink. Counted so, r²SCAN+rVV10's median error falls to 0.10 eV (85%), which still misses. Real steps have kinks, at which descent can be easier. On flat faces, mostly of metals, r²SCAN+rVV10's barriers have a median error of 26% against 87 measurements, which misses our mark of 20%.", "Against 26 measured adsorption energies of metal atoms, nearly all on metals, r²SCAN+rVV10's median error is 26% (0.53 eV; always guessing the measured median gives 15%), and it binds too strongly in 21. That misses our mark of 10%.", "A harder search from other starts, begun on another potential, was made for 7 random cases of this sort (1 slower one had not ended, and may do worse). It changed none of 27 barriers by over 0.03 eV, and 1 more had a value in only one of the searches. Rearranged structures are only met by chance, and it met one over 0.1 eV below the usual search's lowest in none of those cases.", "In 4 random cases at steps, one more layer with a finer k-mesh and more vacuum changed barriers by a mean of 0.02 eV (4% of their mean size) and at most 0.05 eV, and adsorption energies by a mean of 0.01 eV (1% or less of their mean size) and at most 0.01 eV. It changed one case's Ehrlich–Schwoebel barriers by more, from +0.09 to -0.06 eV by a hop, and from -0.07 to -0.16 by exchange. Wider terraces weren't tried. "], "meanings": "An adsorption energy is from the clean slab and the free atom, and is negative where the atom binds. The terrace's hop runs along the step, between the first and second rows behind the edge's own. A barrier for descending counts from the lowest site at the brink, or from the terrace's if the brink has none. An Ehrlich–Schwoebel barrier is the descent's saddle less that of the terrace's hop. In an exchange the adatom takes the place of an atom of the edge, and pushes it out to the step's foot. Exchange on the terrace and along the foot isn't covered, though on some (100) faces it is the terrace's easier move.", "doubts": ["Some of these results are doubtful; see the notes after them."], "energies_eV": {"barrier for hopping on the terrace": {"r²SCAN+rVV10": 0.491, "PBEsol": 0.464, "RPBE": 0.4}, "barrier for hopping along the step's foot": {"r²SCAN+rVV10": 0.419, "PBEsol": 0.389, "RPBE": 0.337}, "barrier for descending by a hop": {"r²SCAN+rVV10": 0.76, "PBEsol": 0.762, "RPBE": 0.622}, "Ehrlich–Schwoebel barrier, by a hop": {"r²SCAN+rVV10": 0.499, "PBEsol": 0.511, "RPBE": 0.424}, "energy at the step's foot, from the terrace": {"r²SCAN+rVV10": -0.684, "PBEsol": -0.675, "RPBE": -0.512}, "adsorption energy at the step's foot": {"r²SCAN+rVV10": -5.416, "PBEsol": -5.465, "RPBE": -4.451}}, "agreement_between_methods": ["The barrier for hopping along the step's foot spans 0.082 eV among these 3 methods, or 21% of their mean size.", "The adsorption energy at the step's foot spans 1.014 eV among these 3 methods, or 20% of their mean size.", "They agree on the sign of each energy that more than one of them gives."], "rates_per_second": {"about": "At 25, 100, 250 and 400 °C, for crossing one copy of that saddle from the site that its barrier counts from, by transition-state theory with no tunnelling or recrossing. Every method takes r²SCAN+rVV10's prefactors, which treat the adatom alone, on a held slab, as a quantum harmonic oscillator. The prefactors haven't been checked against measurements, and an error of 0.1 eV in a barrier changes a rate 49-fold at 25 °C and 5.6-fold at 400 °C.", "hopping on the terrace": {"prefactor": "2.2e12, 2.2e12, 2.2e12, 2.2e12 (from vibrations of 1.7, 2.9 and 4.3 THz at the site, and 2.3 and 4.3 THz across the saddle)", "r²SCAN+rVV10": "1.1e4, 5.1e5, 4.0e7, 4.6e8", "PBEsol": "3.1e4, 1.2e6, 7.3e7, 7.3e8", "RPBE": "3.8e5, 8.6e6, 3.0e8, 2.2e9", "fastest_over_slowest": "35, 17, 7.5, 4.8"}, "hopping along the step's foot": {"prefactor": "1.9e12, 1.9e12, 1.9e12, 1.9e12 (from vibrations of 1.8, 3.5 and 4.0 THz at the site, and 3.3 and 4.1 THz across the saddle)", "r²SCAN+rVV10": "1.6e5, 4.3e6, 1.8e8, 1.4e9", "PBEsol": "5.2e5, 1.1e7, 3.5e8, 2.4e9", "RPBE": "3.9e6, 5.5e7, 1.1e9, 5.8e9", "fastest_over_slowest": "24, 13, 6.2, 4.1"}, "descending by a hop": {"prefactor": "2.0e12, 2.0e12, 2.0e12, 2.0e12 (from vibrations of 1.6, 2.8 and 4.3 THz at the site, and 2.2 and 4.3 THz across the saddle)", "r²SCAN+rVV10": "2.8e-1, 1.1e2, 9.5e4, 4.1e6", "PBEsol": "2.6e-1, 1.0e2, 9.1e4, 3.9e6", "RPBE": "6.1e1, 7.9e3, 2.0e6, 4.4e7", "fastest_over_slowest": "2.3e2, 78, 22, 11"}}, "sites_and_saddles_in_r²SCAN+rVV10": {"terrace site": {"nearest_neighbours_A": "1 W at 2.75, 1 W at 2.76, 1 W at 3.10, 1 W at 3.11", "distance_beyond_the_edge's_row_A": -3.73, "height_over_the_edge's_row_A": 2.29, "most_displaced_atom_of_the_slab": "W, by 0.09 Å", "adatom's_Bader_charge_e": -0.06, "adatom's_Hirshfeld_moment_muB": 0.0, "change_in_the_work_function_eV": -0.03, "atoms_around_the_adatom_A": "Sn 0.00 0.00 0.00; W -0.94 -1.69 -1.95; W 0.94 0.93 -2.42; W 1.84 -1.61 -1.91; W -1.84 0.88 -2.36; W -0.02 -0.81 -4.30; W 0.04 -4.13 -1.55"}, "saddle on the terrace": {"energy_over_the_terrace_site_eV": 0.491, "nearest_neighbours_A": "2 W at 2.76", "distance_beyond_the_edge's_row_A": -3.74, "height_over_the_edge's_row_A": 2.45, "most_displaced_atom_of_the_slab": "W, by 0.08 Å", "adatom's_Bader_charge_e": 0.06, "adatom's_Hirshfeld_moment_muB": 0.0, "change_in_the_work_function_eV": -0.05, "adatom's_rough_share_of_the_motion_along_the_path": 0.97, "atoms_around_the_adatom_A": "Sn 0.00 0.00 0.00; W -0.46 0.90 -2.56; W 0.49 -1.74 -2.09; W -2.25 -1.64 -2.09; W 2.28 0.82 -2.55; W -3.18 0.86 -2.56; W 3.23 -1.67 -2.10"}, "site at the brink": {"energy_over_the_terrace_site_eV": 0.229, "nearest_neighbours_A": "1 W at 2.74, 1 W at 2.76, 1 W at 3.08, 1 W at 3.12", "distance_beyond_the_edge's_row_A": -1.16, "height_over_the_edge's_row_A": 2.25, "most_displaced_atom_of_the_slab": "W, by 0.11 Å", "adatom's_Bader_charge_e": -0.07, "adatom's_Hirshfeld_moment_muB": 0.0, "change_in_the_work_function_eV": 0.03, "atoms_around_the_adatom_A": "Sn 0.00 0.00 0.00; W 0.98 0.96 -2.38; W -0.93 -1.65 -2.00; W -1.79 0.90 -2.34; W 1.88 -1.53 -1.96; W -0.03 -0.82 -4.26"}, "saddle of the descent by a hop": {"energy_over_the_terrace_site_eV": 0.989, "nearest_neighbours_A": "1 W at 2.74, 1 W at 2.77", "distance_beyond_the_edge's_row_A": 1.04, "height_over_the_edge's_row_A": 2.16, "most_displaced_atom_of_the_slab": "W, by 0.05 Å", "adatom's_Bader_charge_e": 0.01, "adatom's_Hirshfeld_moment_muB": 0.0, "change_in_the_work_function_eV": 0.07, "adatom's_rough_share_of_the_motion_along_the_path": 0.99, "atoms_around_the_adatom_A": "Sn 0.00 0.00 0.00; W 1.37 0.61 -2.29; W -1.41 0.63 -2.30; W 0.38 3.08 -2.72; W 0.33 -1.19 -4.05; W 4.05 0.61 -2.30"}, "site at the step's foot": {"energy_over_the_terrace_site_eV": -0.684, "nearest_neighbours_A": "1 W at 2.83, 1 W at 2.84, 1 W at 2.85, 1 W at 3.13, 1 W at 3.22, 1 W at 3.26", "distance_beyond_the_edge's_row_A": 2.69, "height_over_the_edge's_row_A": 0.21, "most_displaced_atom_of_the_slab": "W, by 0.12 Å", "adatom's_Bader_charge_e": -0.12, "adatom's_Hirshfeld_moment_muB": 0.0, "cell's_moment_muB": 0.07, "change_in_the_work_function_eV": 0.05, "atoms_around_the_adatom_A": "Sn 0.00 0.00 0.00; W -0.91 -1.75 -2.03; W 0.96 0.83 -2.54; W -0.88 2.62 -0.69; W -1.83 0.79 -2.41; W 1.83 -1.71 -2.02; W 1.91 2.55 -0.70"}, "saddle along the step's foot": {"energy_over_the_terrace_site_eV": -0.265, "nearest_neighbours_A": "1 W at 2.82, 1 W at 2.83, 1 W at 2.86", "distance_beyond_the_edge's_row_A": 2.77, "height_over_the_edge's_row_A": 0.34, "most_displaced_atom_of_the_slab": "W, by 0.10 Å", "adatom's_Bader_charge_e": -0.01, "adatom's_Hirshfeld_moment_muB": 0.0, "cell's_moment_muB": 0.08, "change_in_the_work_function_eV": 0.04, "adatom's_rough_share_of_the_motion_along_the_path": 0.97, "atoms_around_the_adatom_A": "Sn 0.00 0.00 0.00; W 0.64 -1.70 -2.16; W -0.28 0.87 -2.68; W 0.70 2.65 -0.82; W -2.03 2.63 -0.84; W -2.09 -1.67 -2.18; W 2.46 0.85 -2.60; W -3.02 0.84 -2.57"}}, "clean_surface": {"work_function_eV": {"r²SCAN+rVV10": 4.75, "PBEsol": 4.71, "RPBE": 4.47}, "largest_Hirshfeld_moment_of_an_atom_muB": {"r²SCAN+rVV10": 0.26, "PBEsol": 0.0, "RPBE": 0.0}}, "free_atom": {"moment_muB": {"r²SCAN+rVV10": 2.0, "PBEsol": 2.0, "RPBE": 2.0}, "has_fractional_occupations_in": ["PBEsol"]}, "notes_on_the_results": {"doubts": ["The clean slab is magnetic in r²SCAN+rVV10 (up to 0.26 μB on an atom), but not in PBEsol and RPBE. That magnetism may be an error of the functional, which its values then carry."]}, "run_times": ["r²SCAN+rVV10 relaxation of a bulk metal in the DFT code (1 atoms): 9 s on 8 vCPUs (AMD EPYC).", "r²SCAN+rVV10 relaxation of a clean slab (80 atoms): 2,432 s on 16 vCPUs (AMD EPYC).", "search for sites and paths on the learned potential PET-MAD-S v1.6.0 (81 atoms): 177 s on 8 vCPUs (AMD EPYC).", "r²SCAN+rVV10 single points that steer the search in the DFT code, 4 runs (81 atoms): 78 to 429 s each on 16 vCPUs (AMD EPYC, AMD EPYC 9755, Intel Xeon, Intel Xeon 6975P-C).", "search for sites and paths on the learned potential PET-MAD-S v1.6.0, corrected to the DFT points so far, 3 runs (81 atoms): 217 to 433 s each on 8 vCPUs (AMD EPYC).", "r²SCAN+rVV10 points that settle a minimum, and its search for lower states, in the DFT code, 3 runs (81 atoms): 2,523 to 4,950 s each on 16 vCPUs (AMD EPYC, Intel Xeon).", "r²SCAN+rVV10 points that settle a saddle, and its search for lower states, in the DFT code, 4 runs (81 atoms): 2,486 to 4,784 s each on 16 vCPUs (AMD EPYC, Intel Xeon).", "r²SCAN+rVV10 single point of a clean slab, with the search for lower states, in the DFT code (80 atoms): 2,978 s on 16 vCPUs (AMD EPYC).", "r²SCAN+rVV10 states of a free atom in the DFT code (1 atoms): 148 s on 8 vCPUs (AMD EPYC).", "r²SCAN+rVV10 single points for the adatom's vibrations in the DFT code, 6 runs (81 atoms): 877 to 1,191 s each on 16 vCPUs (AMD EPYC, Intel Xeon).", "PBEsol relaxation of a bulk metal in the DFT code (1 atoms): 8 s on 8 vCPUs (AMD EPYC).", "PBEsol relaxation of a clean slab, 2 runs (80 atoms): 50 to 360 s each on 16 vCPUs (AMD EPYC).", "PBEsol single point of a clean slab, with the search for lower states, in the DFT code (80 atoms): 309 s on 16 vCPUs (AMD EPYC).", "PBEsol states of a free atom in the DFT code (1 atoms): 70 s on 8 vCPUs (AMD EPYC).", "PBEsol points that settle a minimum, and its search for lower states, in the DFT code, 3 runs (81 atoms): 405 to 699 s each on 16 vCPUs (Intel Xeon).", "PBEsol points that settle a saddle, and its search for lower states, in the DFT code, 3 runs (81 atoms): 349 to 1,214 s each on 16 vCPUs (AMD EPYC, Intel Xeon).", "RPBE relaxation of a bulk metal in the DFT code (1 atoms): 7 s on 8 vCPUs (AMD EPYC).", "RPBE relaxation of a clean slab, 2 runs (80 atoms): 54 to 325 s each on 16 vCPUs (AMD EPYC).", "RPBE single point of a clean slab, with the search for lower states, in the DFT code (80 atoms): 349 s on 16 vCPUs (AMD EPYC).", "RPBE states of a free atom in the DFT code (1 atoms): 39 s on 8 vCPUs (AMD EPYC).", "RPBE points that settle a minimum, and its search for lower states, in the DFT code, 3 runs (81 atoms): 408 to 1,155 s each on 16 vCPUs (AMD EPYC, Intel Xeon).", "RPBE points that settle a saddle, and its search for lower states, in the DFT code, 3 runs (81 atoms): 694 to 1,690 s each on 16 vCPUs (Intel Xeon)."]}